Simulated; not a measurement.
{"formula": "La13Mg2", "space_group": "P-1", "property": "electric field gradients and quadrupole couplings", "method": {"name": "r²SCAN", "program": "dft", "known_error": "In our tests on 74 crystals, 83 quadrupole couplings of various elements lay typically 10% from the measured ones, and within 25% four times in five, though small ones can be far off."}, "notes": ["The gradients are for atoms at rest. Vzz is the tensor's principal value of largest size. A coupling is the size of eQVzz/h, for the isotope's tabulated quadrupole moment Q (Stone, IAEA, INDC(NDS)-0833, 2021). A site's number counts its element's sites in the structure's order."], "caution": "Some of these results are doubtful; see the notes after them.", "values": {"sites": {"La1": {"Vzz_1e21_V_per_m2": -12.1, "asymmetry": 0.34, "Vzz_axis": "at 24° to its shortest bond (to Mg)", "isotope": "139La", "quadrupole_coupling_size_MHz": 60.3, "highest_NQR_line_MHz": 12.8}, "La2": {"Vzz_1e21_V_per_m2": 5.68, "asymmetry": 0.16, "Vzz_axis": "at 87° to its shortest bond (to Mg)", "isotope": "139La", "quadrupole_coupling_size_MHz": 28.3, "highest_NQR_line_MHz": 6.04}, "La3": {"Vzz_1e21_V_per_m2": 2.77, "asymmetry": 0.94, "Vzz_axis": "at 33° to its shortest bond (to La)", "isotope": "139La", "quadrupole_coupling_size_MHz": 13.8, "highest_NQR_line_MHz": 2.68}, "La4": {"Vzz_1e21_V_per_m2": -5.74, "asymmetry": 0.88, "Vzz_axis": "at 46° to its shortest bond (to Mg)", "isotope": "139La", "quadrupole_coupling_size_MHz": 28.6, "highest_NQR_line_MHz": 5.62}, "La5": {"Vzz_1e21_V_per_m2": 4.06, "asymmetry": 0.64, "Vzz_axis": "at 34° to its shortest bond (to La)", "isotope": "139La", "quadrupole_coupling_size_MHz": 20.2, "highest_NQR_line_MHz": 4.14}, "La6": {"Vzz_1e21_V_per_m2": 10.6, "asymmetry": 0.39, "Vzz_axis": "at 84° to its shortest bond (to Mg)", "isotope": "139La", "quadrupole_coupling_size_MHz": 52.7, "highest_NQR_line_MHz": 11.1}, "La7": {"Vzz_1e21_V_per_m2": -8.54, "asymmetry": 0.42, "Vzz_axis": "at 14° to its shortest bond (to Mg)", "isotope": "139La", "quadrupole_coupling_size_MHz": 42.5, "highest_NQR_line_MHz": 8.95}, "Mg": {"Vzz_1e21_V_per_m2": -0.27, "asymmetry": 0.94, "isotope": "25Mg", "quadrupole_coupling_size_MHz": 1.3, "highest_NQR_line_MHz": 0.346}}}, "structure": {"cell": {"a": 6.663, "b": 9.122, "c": 9.898, "alpha": 63.2, "beta": 86.54, "gamma": 84.98}, "sites": [["La", "1a", 0, 0, 0], ["La", "2i", 0.1617, 0.2266, 0.2429], ["La", "2i", 0.1984, 0.4152, 0.8228], ["La", "2i", 0.2757, 0.5102, 0.4107], ["La", "2i", 0.3012, 0.655, 1.0014], ["La", "2i", 0.3387, 0.8358, 0.5933], ["La", "2i", 0.5059, 0.9103, 0.2061], ["Mg", "2i", 0.0458, 0.1563, 0.6182]], "relaxed_in": "r²SCAN", "starting_structure": "a calculated one from the Alexandria database"}, "ground_state": {"method": "r²SCAN", "program": "dft", "energy_above_hull_meV_per_atom": 29, "magnetic_order": "none"}, "notes_on_the_results": {"notes": ["At Mg, a coarser mesh of k-points may change the gradient by up to a quarter, or by 0.04 × 10²¹ V/m² where it is small.", "Where the asymmetry is near 1, Vzz's sign and axis say little.", "The remaining notes are on the crystal's structure and ground state.", "Another structure of this formula, one from Alexandria in space group P-1 too but with its atoms arranged differently, lies 8 meV per atom below the crystal."]}, "run_times": {"this_property": ["r²SCAN single point with electric field gradients, 2 runs (15 atoms): 22 s (180 k-points) and 67 s (420 k-points) on 16 vCPUs (AMD EPYC)."]}}